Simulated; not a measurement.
{"formula": "CaGa4", "space_group": "C2/m", "property": "dilute substitutional solute", "of": {"solute": "Al"}, "method": {"name": "r²SCAN supercell, relaxed in a fixed cell and corrected for its strain", "program": "dft", "known_error": "In pure non-magnetic metals, plain r²SCAN missed 22 measured heats of solution by 0.13 eV on average and up to 0.5, 32 changes of volume by 0.6 Å³ and up to 3.8, with transition metals' the worst, and 18 bindings with a vacancy by 0.07 eV and up to 0.2, and all three heats at saturation were 0.3 to 0.7 eV too high; no compound was checked."}, "notes": ["One atom of Al took the place of one of Ga or Ca in a supercell of 60 atoms that repeats every 10.7 Å, and the atoms were relaxed in the fixed cell. Each of three unlike sites was calculated.", "An element's sites are numbered in the order in which the structure lists them."], "caution": "Some of these results are doubtful; see the notes after them.", "structure": {"cell": {"a": 6.146, "b": 6.092, "c": 6.07, "beta": 119.13}, "sites": [["Ca", "2a", 0, 0, 0], ["Ga", "4h", 0, 0.2313, 0.5], ["Ga", "4i", 0.4049, 0, 0.7689]], "relaxed_in": "r²SCAN", "starting_structure": "a calculated one from the Materials Project"}, "values": {"replaces": "Ga", "site": ["Ga", "4h", 0, 0.2313, 0.5], "heat_of_solution_from_its_element_eV": -0.07, "chemical_potential_of_the_replaced_atom_for_that_heat_from_its_element_eV": -0.17, "heat_of_solution_at_saturation_eV": 0.05, "change_of_volume_Å3_per_solute_atom": 0.2}, "ground_state": {"method": "r²SCAN", "program": "dft", "energy_above_hull_meV_per_atom": 0, "magnetic_order": "none"}, "notes_on_the_results": {"notes": ["Its heat of solution on Ga1 is −0.07 eV, counted from fcc Al (space group Fm-3m), so dissolving it gives off heat. That is for the growth of the host that favours the solute most, with a chemical potential, counted from the element at 0 K, of −0.17 eV for Ga, in equilibrium with solid Ca₃Ga₈ from the Materials Project. The heat would be 0.08 eV on Ga2 and 1.09 eV on Ca, in the growth that favours each. So those differences needn't be site preferences. The Al prefers the site of Ga1 to that of Ca by 1.84 eV where the host is grown poorest in Ga, and the site of Ga1 to that of Ca by 0.99 eV where it is poorest in Ca. At saturation the heat on Ga1 is 0.05 eV, with chemical potentials, counted from the elements at 0 K, of −0.13 eV for Al and −0.17 eV for Ga, in equilibrium with solid CaGa₂Al₂ from the Materials Project. The higher the heat at saturation, the less dissolves.", "With the Al on Ga1, relaxing moves the nearest atoms: 7 Ga by 0.01 Å inwards on average. The Al ends 0.02 Å off the site, and as nearest neighbours has 7 Ga at 2.57 to 3.03 Å. By the cell's stress and the host's bulk modulus, each atom of Al would hardly change the crystal's volume, by 0.2 Å³. This state has no moments, and no run started with one on the solute.", "On Ga2 the Al would change the volume by +1.8 Å³, and has 5 Ga at 2.49 to 2.62 Å. On Ca it would change the volume by −0.5 Å³, ends 0.52 Å off the site, and has 10 Ga at 2.89 to 3.41 Å.", "No site between the atoms was calculated. Each cell was relaxed again after the Al had been pushed 0.3 Å off its place, so that no symmetry could hold it. That lowered the cell's energy by 0.03 eV for the lone Al on Ca, and the results above are for that form. A lower form may still have been missed. Zero-point motion and the entropy of vibrations are left out."]}, "run_times": {"this_property": ["Choice of a supercell: 3 s on 16 vCPUs (AMD EPYC).", "r²SCAN single point, 7 runs: from 9 s (5 atoms, 1,536 k-points) to 4.5 min (60 atoms, 128 k-points) on 16 vCPUs (AMD EPYC), summing to 14 min.", "r²SCAN relaxation in a fixed cell, 10 runs (60 atoms, 16 k-points): from 31 s to 72 s (both of those: 5 steps) on 16 vCPUs (AMD EPYC), summing to 8.7 min.", "Together these used 5.9 vCPU-hours.", "Its runs, timed or not, include those on the perfect crystal, but not any shared ones behind its elements' energies and its competing phases."]}}